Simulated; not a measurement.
{"formula": "Sc5CoCu4", "space_group": "P4/mmm", "property": "Bader charges", "method": {"name": "r²SCAN, with Bader's analysis of the density", "program": "our DFT code", "known_error": "In our tests on over 100 crystals, our DFT code's and VASP's mean charges of an element differed by 0.01 e in the median, and by about 0.3 e at most, in perchlorates, where our DFT code's match a calculation with all the electrons."}, "notes": ["Sites are numbered by element in the order of the structure's list, and are given only where an element's atoms differ by 0.05 e or more.", "A Bader charge is not an oxidation state: in a salt it's usually smaller, and in an alloy it also counts how the atoms share the space.", "Our own script averages the atoms' charges, and gives any maximum of the density on a bond between two like atoms of a non-metal or metalloid to those atoms.", "Electrons between the atoms, as in an electride, count as an atom's unless the density has a maximum there.", "The remaining notes are on the crystal's structure and ground state.", "r²SCAN puts the magnetic metals Cr, Fe and Co too low in energy beside many of their compounds, so one that has been made can seem unstable, most of all where that element is among its competing phases.", "r²SCAN can give a metal moments that are too large, or that the real one lacks, and can choose the wrong order."], "values": {"mean_charges_e": {"Sc": 1.48, "Co": -1.55, "Cu": -1.46}, "charges_of_unlike_sites_e": {"Cu1": -1.49, "Cu2": -1.43}, "mean_basin_volumes_Å3": {"Sc": 11.4, "Co": 21.4, "Cu": 22.1}}, "structure": {"cell": {"a": 3.212, "c": 16.18}, "sites": [["Sc", "1a", 0, 0, 0], ["Sc", "2g", 0, 0, 0.2015], ["Sc", "2g", 0, 0, 0.4056], ["Co", "1d", 0.5, 0.5, 0.5], ["Cu", "2h", 0.5, 0.5, 0.1002], ["Cu", "2h", 0.5, 0.5, 0.3035]], "relaxed_in": "r²SCAN", "starting_structure": "a calculated one from the Alexandria database"}, "ground_state": {"method": "r²SCAN", "program": "our DFT code", "energy_above_hull_meV_per_atom": 1, "magnetic_order": "antiferromagnetic"}, "run_times": {"this_property": ["Our DFT code, r²SCAN single point with Bader charges (20 atoms, 256 k-points, spin-polarised): 52 s on 16 vCPUs (AMD EPYC)."]}}